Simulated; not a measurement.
{"formula": "Sr2SiS4", "space_group": "P2_1/m", "property": "Bader charges", "method": {"name": "r²SCAN, with Bader's analysis of the density", "program": "our DFT code", "known_error": "In our tests on over 100 crystals, our DFT code's and VASP's mean charges of an element differed by 0.01 e in the median, and by about 0.3 e at most, in perchlorates, where our DFT code's match a calculation with all the electrons."}, "notes": ["A Bader charge is not an oxidation state: in a salt it's usually smaller, and in an alloy it also counts how the atoms share the space.", "Our own script averages the atoms' charges, and gives any maximum of the density on a bond between two like atoms of a non-metal or metalloid to those atoms.", "The remaining notes are on the crystal's structure and ground state.", "The gap in r²SCAN is typically 20 to 30% too narrow, by our tests."], "caution": "The crystal's structure or ground state is in some doubt; see the notes after the results.", "values": {"mean_charges_e": {"Sr": 1.58, "Si": 2.71, "S": -1.47}, "mean_basin_volumes_Å3": {"Sr": 19.1, "Si": 5.4, "S": 32.2}}, "structure": {"cell": {"a": 6.605, "b": 6.658, "c": 8.256, "beta": 108.23}, "sites": [["Sr", "2e", 0.2163, 0.25, 0.0485], ["Sr", "2e", 0.2749, 0.25, 0.5706], ["Si", "2e", 0.7787, 0.25, 0.2031], ["S", "2e", 0.583, 0.25, 0.3647], ["S", "2e", 0.6129, 0.25, 0.938], ["S", "4f", 0.0103, 0.5016, 0.7373]], "relaxed_in": "r²SCAN", "starting_structure": "a calculated one from the Materials Project"}, "ground_state": {"method": "r²SCAN", "program": "our DFT code", "energy_above_hull_meV_per_atom": 0, "magnetic_order": "none"}, "notes_on_the_results": {"notes": ["The remaining notes are on the crystal's structure and ground state.", "Learned potentials relaxed some other structures of this formula and put them higher, and DFT didn't calculate them, so one may still be lower."]}, "run_times": {"this_property": ["Our DFT code, r²SCAN single point with Bader charges (14 atoms, 120 k-points): 6 s on 16 vCPUs (AMD EPYC)."]}}